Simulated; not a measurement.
{"material": "Co(0001) on YAlO₃(010) (orthorhombic perovskite structure)", "family": "metal films on oxides and halides", "design": {"metal": "Co(0001)", "substrate": "YAlO3(010)"}, "interface": "Co(0001) on YAlO₃(010) (orthorhombic perovskite structure)", "metal_structure": "hcp", "model": "A clean film on a clean face, at 0 K. It is strained to a common cell with at least six of its atoms to a layer, and never to a smaller one or a multiple of that, even where the two lattices match, so it usually meets the face at many different sites. The work of adhesion is the work to part them, or twice the metal's surface energy if that is less. The contact angle follows from it by the Young–Dupré equation.", "method": "r²SCAN+rVV10 with PAW at 450 eV, in the DFT code. The learned potential PET-MAD searched for the face's reconstruction and the film's placing, and DFT relaxed the lowest that it found, with the ceramic's lower half held and the film's outer layers rigid. There is no dipole correction. The ceramic's surface energy is that of the lowest reconstruction that PET-MAD found in short searches of the face's smallest cell and of larger ones, by r²SCAN+rVV10, with its own PAW datasets and a smooth cutoff centred on 540 eV. It was relaxed on the slab's top, and the underside's share was taken off, so that the value is for a slab with it on both faces. A longer search might lower it. Each material's crystal, the ceramic's surface energy, the metal's and an insulator's band edges were calculated once beforehand, and aren't among this design's timed runs. The crystals and edges are from the DFT code, and a surface energy whose method isn't given above is from the DFT code.", "check_against_measurements": {"summary": "The work of adhesion was compared with published wetting, mostly read at second hand (Harding 1970, Ogino 1973, Li 1992, Gladkikh 2015, and others). Nearly all is of liquid drops, whose works were divided by 0.78, the median ratio of the liquids' measured tensions to the calculated surface energies. On 46 pairs, changes were 0.73 J/m² off, against 0.84 for predicting none, but changes of substrate alone were no better than predicting none, and Fe, Co and Ni on silica came out about 1 J/m² too low. So the least change is supported only for a change of metal. A single contact angle, fitted to all pairs, does better, at 0.60. Pairs that reacted in the laboratory were left out, though some are allowed here, such as Ti on MgO. The angle was not scored, and the height and the barrier are unchecked. Three pairs that were found later, on Y₂O₃ and BaTiO₃, were missed by 0.4 to 0.6 J/m², and leave those figures nearly as they are. Only 16 of the listed crystals were compared, so the rest are unchecked, as are films of Sb, Bi and compounds.", "properties": {"work of adhesion": {"bar": "missed, with an error in a change of 0.73 J/m² where at most 0.45 was allowed, and 73% of signs right where 80% were needed", "least_change_taken_as_resolved": "0.8 J/m²"}}, "failed": {"a work of adhesion's change between two substrates": "an error in a change of 0.68 J/m², against a bar of 0.45 and 0.60 for predicting no change"}}, "warnings": ["This face is polar, so half of its outermost plane was moved to the slab's other side. A real one may be compensated otherwise.", "The pair was screened for reactions by a potential with no spin, which can miss this metal's."], "caution": "Some of these results are doubtful; see the notes after them.", "work_of_adhesion_J_per_m2": null, "work_to_part_J_per_m2": null, "work_to_part_before_sides_relax_J_per_m2": null, "work_to_part_by_PET_MAD_J_per_m2": null, "given_back_as_sides_relax_J_per_m2": null, "contact_angle_degrees": null, "metal_surface_energy_J_per_m2": 2.55, "ceramic_surface_energy_mean_of_both_faces_J_per_m2": 1.95, "first_layer_above_highest_ceramic_atom_angstrom": 1.78, "first_layer_to_nearest_ceramic_atom": {"Co–Al": {"least_angstrom": 2.27, "mean_angstrom": 2.78, "film_atoms": 15, "film_atoms_near_the_least": 6, "near_means_within_angstrom": 0.35}, "Co–O": {"least_angstrom": 1.93, "mean_angstrom": 2.53, "film_atoms": 15, "film_atoms_near_the_least": 9, "near_means_within_angstrom": 0.35}, "Co–Y": {"least_angstrom": 3.22, "mean_angstrom": 3.8, "film_atoms": 15, "film_atoms_near_the_least": 4, "near_means_within_angstrom": 0.35}}, "in_the_top_angstrom_of_a_cell_of_the_bare_face": "2 O and 1 Al, for the reconstruction under the film", "area_angstrom2": 82.3, "film_principal_strains": [0.0459, -0.0022], "angle_as_laid_between_film_shortest_in_plane_bond_and_face_shortest_repeat_degrees": 16.4, "k_mesh": [4, 3, 1], "electron_barrier_with_HSE06_edges_eV": null, "ceramic_HSE06_gap_on_its_mesh_eV": 7.38, "barrier_range_over_the_middle_atoms_eV": null, "barrier_definition": "The bulk's HSE06 conduction edge, lined up on the electrostatic potential at the slab's middle atoms, less the slab's r²SCAN+rVV10 Fermi level. The range is the span of those atoms' line-ups. That span is between single sites of a thin, relaxed slab, and isn't the mean's error. In 173 test designs the innermost atoms alone moved the mean by at most about 0.25 eV.", "bulk_HSE06_and_r2SCAN_edges_seconds_on_16_CPUs": 37, "crystals": ["YAlO₃ is indexed in Pnma, with a = 5.310 Å, b = 7.362 Å, c = 5.168 Å, as DFT relaxed it. It started from the Materials Project's entry mp-3792, which PET-MAD relaxed first."], "structure_relaxed_by_PET_MAD": {"cell_angstrom": [[5.168, 5.31, 0.0], [-10.337, 5.31, 0.0], [0.0, 0.0, 33.361]], "elements": ["Al", "Al", "Al", "O", "O", "O", "O", "O", "O", "Y", "Y", "Y", "Y", "Y", "Y", "O", "O", "O", "O", "O", "O", "O", "O", "O", "O", "O", "O", "Al", "Al", "Al", "Al", "Al", "Al", "O", "O", "O", "O", "O", "O", "Y", "Y", "Y", "Y", "Y", "Y", "O", "O", "O", "O", "O", "O", "O", "O", "O", "O", "O", "O", "Al", "Al", "Al", "Al", "Al", "Al", "O", "O", "O", "O", "O", "O", "Y", "Y", "Y", "Y", "Y", "Y", "O", "O", "O", "O", "O", "O", "O", "O", "O", "O", "O", "O", "Al", "Al", "Al", "Al", "Al", "Al", "O", "O", "O", "O", "O", "O", "Y", "Y", "Y", "Y", "Y", "Y", "O", "O", "O", "O", "O", "O", "O", "O", "O", "O", "O", "O", "Al", "Al", "Al", "Co", "Co", "Co", "Co", "Co", "Co", "Co", "Co", "Co", "Co", "Co", "Co", "Co", "Co", "Co", "Co", "Co", "Co", "Co", "Co", "Co", "Co", "Co", "Co", "Co", "Co", "Co", "Co", "Co", "Co", "Co", "Co", "Co", "Co", "Co", "Co", "Co", "Co", "Co", "Co", "Co", "Co", "Co", "Co", "Co", "Co", "Co", "Co", "Co", "Co", "Co", "Co", "Co", "Co", "Co", "Co", "Co", "Co", "Co", "Co"], "positions_angstrom": [[-2.308, 7.611, 5.73], [-7.476, 7.611, 5.73], [-2.308, 2.301, 5.73], [-2.558, 5.991, 5.5], [-7.726, 5.991, 5.5], [2.611, 5.991, 5.5], [-6.074, 3.211, 5.828], [-6.074, 8.521, 5.828], [-0.906, 3.211, 5.828], [-7.723, 5.021, 7.372], [2.614, 5.021, 7.372], [-2.554, 5.021, 7.372], [0.01, 7.695, 7.584], [-5.159, 7.695, 7.584], [0.01, 2.385, 7.584], [-4.74, 5.485, 7.537], [-9.908, 5.485, 7.537], [0.429, 5.485, 7.537], [-3.049, 8.107, 7.29], [2.119, 2.796, 7.29], [-3.049, 2.796, 7.29], [-6.272, 3.738, 9.005], [-6.272, 9.049, 9.005], [-1.104, 3.738, 9.005], [-1.581, 6.417, 8.958], [-6.75, 6.417, 8.958], [-1.581, 1.106, 8.958], [-2.574, 7.971, 9.37], [-7.742, 7.971, 9.37], [-2.574, 2.661, 9.37], [-5.183, 5.302, 9.292], [5.154, 5.302, 9.292], [-0.015, 5.302, 9.292], [-3.675, 9.476, 9.636], [1.494, 4.165, 9.636], [-3.675, 4.165, 9.636], [-4.096, 6.883, 9.689], [1.072, 1.573, 9.689], [1.072, 6.883, 9.689], [-5.107, 8.246, 11.189], [0.062, 2.936, 11.189], [-5.107, 2.936, 11.189], [-2.66, 5.581, 11.145], [-7.829, 5.581, 11.145], [2.508, 5.581, 11.145], [-2.142, 7.848, 11.182], [-7.311, 7.848, 11.182], [-2.142, 2.537, 11.182], [-5.605, 5.204, 11.152], [4.732, 5.204, 11.152], [-0.437, 5.204, 11.152], [-4.102, 6.868, 12.687], [1.067, 1.557, 12.687], [1.067, 6.868, 12.687], [-3.651, 9.523, 12.687], [1.517, 4.212, 12.687], [-3.651, 4.212, 12.687], [-5.168, 5.31, 13.01], [0.0, 0.0, 13.01], [-0.0, 5.31, 13.01], [-2.584, 7.966, 13.01], [2.584, 2.655, 13.01], [-2.584, 2.655, 13.01], [-1.519, 6.41, 13.333], [-6.682, 6.409, 13.336], [-1.518, 1.101, 13.339], [-6.232, 3.756, 13.337], [-6.233, 9.066, 13.336], [-1.066, 3.755, 13.335], [-7.682, 5.043, 14.865], [2.647, 5.032, 14.864], [-2.514, 5.039, 14.856], [-0.072, 7.692, 14.866], [-5.232, 7.688, 14.862], [-0.068, 2.381, 14.86], [-4.708, 5.432, 14.865], [-9.885, 5.431, 14.861], [0.446, 5.432, 14.857], [-3.026, 8.099, 14.885], [2.146, 2.771, 14.879], [-3.04, 2.79, 14.887], [-6.226, 3.785, 16.346], [-6.226, 9.083, 16.347], [-1.071, 3.773, 16.341], [-1.517, 6.407, 16.32], [-6.662, 6.406, 16.328], [-1.512, 1.106, 16.32], [-2.53, 7.981, 16.746], [2.624, 2.65, 16.745], [-2.563, 2.664, 16.75], [-5.187, 5.304, 16.703], [-5.194, 10.622, 16.688], [-0.034, 5.307, 16.69], [-3.661, 9.545, 17.122], [1.495, 4.225, 17.08], [-3.681, 4.238, 17.152], [-4.112, 6.862, 17.099], [1.058, 1.539, 17.083], [1.03, 6.863, 17.09], [-5.08, 8.269, 18.582], [0.063, 2.916, 18.564], [-5.039, 2.925, 18.659], [-2.737, 5.714, 18.66], [-7.925, 5.669, 18.684], [2.422, 5.647, 18.633], [-1.999, 7.797, 18.5], [-7.204, 7.768, 18.504], [-2.084, 2.494, 18.515], [-5.732, 5.172, 18.669], [4.587, 5.207, 18.568], [-0.588, 5.166, 18.583], [-4.176, 6.902, 20.071], [0.851, 1.593, 20.157], [1.006, 6.77, 20.099], [-9.098, 4.313, 20.147], [1.338, 4.181, 20.043], [-3.858, 4.284, 20.364], [-5.207, 5.489, 20.345], [-0.138, 0.138, 20.288], [-0.014, 5.342, 20.258], [-1.232, 6.813, 22.062], [0.533, 8.737, 22.026], [-1.778, 9.416, 22.018], [-4.075, 9.763, 22.061], [-6.786, 10.83, 22.068], [-9.087, 11.729, 22.014], [2.319, 10.31, 21.949], [-0.337, 11.203, 22.499], [-2.598, 11.878, 22.043], [-4.963, 12.61, 21.967], [-7.301, 13.23, 22.081], [-3.683, 7.378, 21.912], [-0.94, 13.698, 22.071], [-3.34, 14.495, 21.883], [-5.77, 14.985, 22.227], [0.176, 7.256, 23.92], [1.944, 8.998, 23.96], [-0.519, 9.567, 24.001], [-2.859, 10.425, 23.935], [-5.262, 11.11, 23.889], [-7.76, 11.864, 23.969], [3.601, 10.794, 23.953], [1.329, 11.473, 23.979], [-1.372, 12.377, 24.011], [-3.658, 12.992, 23.892], [-5.998, 13.488, 23.967], [-2.296, 7.964, 23.874], [-4.647, 8.568, 23.932], [-7.091, 9.403, 23.916], [-4.264, 15.44, 23.934], [-1.217, 6.885, 25.858], [0.506, 8.655, 25.858], [-1.906, 9.363, 25.858], [-4.318, 10.072, 25.858], [-6.73, 10.78, 25.858], [-9.142, 11.488, 25.858], [2.228, 10.426, 25.858], [-0.184, 11.134, 25.858], [-2.595, 11.842, 25.858], [-5.007, 12.55, 25.858], [-7.419, 13.258, 25.858], [-3.629, 7.593, 25.858], [-0.873, 13.612, 25.858], [-3.285, 14.32, 25.858], [-5.696, 15.028, 25.858], [0.161, 7.239, 27.861], [1.884, 9.009, 27.861], [-0.528, 9.717, 27.861], [-2.94, 10.426, 27.861], [-5.352, 11.134, 27.861], [-7.764, 11.842, 27.861], [3.607, 10.78, 27.861], [1.195, 11.488, 27.861], [-1.217, 12.196, 27.861], [-3.629, 12.904, 27.861], [-6.041, 13.612, 27.861], [-2.251, 7.947, 27.861], [-4.663, 8.655, 27.861], [-7.075, 9.363, 27.861], [-4.318, 15.382, 27.861]]}, "structure_relaxed_by_DFT": {"cell_angstrom": [[5.168, 5.31, 0.0], [-10.337, 5.31, 0.0], [0.0, 0.0, 33.361]], "elements": ["Al", "Al", "Al", "O", "O", "O", "O", "O", "O", "Y", "Y", "Y", "Y", "Y", "Y", "O", "O", "O", "O", "O", "O", "O", "O", "O", "O", "O", "O", "Al", "Al", "Al", "Al", "Al", "Al", "O", "O", "O", "O", "O", "O", "Y", "Y", "Y", "Y", "Y", "Y", "O", "O", "O", "O", "O", "O", "O", "O", "O", "O", "O", "O", "Al", "Al", "Al", "Al", "Al", "Al", "O", "O", "O", "O", "O", "O", "Y", "Y", "Y", "Y", "Y", "Y", "O", "O", "O", "O", "O", "O", "O", "O", "O", "O", "O", "O", "Al", "Al", "Al", "Al", "Al", "Al", "O", "O", "O", "O", "O", "O", "Y", "Y", "Y", "Y", "Y", "Y", "O", "O", "O", "O", "O", "O", "O", "O", "O", "O", "O", "O", "Al", "Al", "Al", "Co", "Co", "Co", "Co", "Co", "Co", "Co", "Co", "Co", "Co", "Co", "Co", "Co", "Co", "Co", "Co", "Co", "Co", "Co", "Co", "Co", "Co", "Co", "Co", "Co", "Co", "Co", "Co", "Co", "Co", "Co", "Co", "Co", "Co", "Co", "Co", "Co", "Co", "Co", "Co", "Co", "Co", "Co", "Co", "Co", "Co", "Co", "Co", "Co", "Co", "Co", "Co", "Co", "Co", "Co", "Co", "Co", "Co", "Co", "Co"], "positions_angstrom": [[-2.308, 7.611, 5.73], [-7.476, 7.611, 5.73], [-2.308, 2.301, 5.73], [-2.558, 5.991, 5.5], [-7.726, 5.991, 5.5], [2.611, 5.991, 5.5], [-6.074, 3.211, 5.828], [-6.074, 8.521, 5.828], [-0.906, 3.211, 5.828], [-7.723, 5.021, 7.372], [2.614, 5.021, 7.372], [-2.554, 5.021, 7.372], [0.01, 7.695, 7.584], [-5.159, 7.695, 7.584], [0.01, 2.385, 7.584], [-4.74, 5.485, 7.537], [-9.908, 5.485, 7.537], [0.429, 5.485, 7.537], [-3.049, 8.107, 7.29], [2.119, 2.796, 7.29], [-3.049, 2.796, 7.29], [-6.272, 3.738, 9.005], [-6.272, 9.049, 9.005], [-1.104, 3.738, 9.005], [-1.581, 6.417, 8.958], [-6.75, 6.417, 8.958], [-1.581, 1.106, 8.958], [-2.574, 7.971, 9.37], [-7.742, 7.971, 9.37], [-2.574, 2.661, 9.37], [-5.183, 5.302, 9.292], [5.154, 5.302, 9.292], [-0.015, 5.302, 9.292], [-3.675, 9.476, 9.636], [1.494, 4.165, 9.636], [-3.675, 4.165, 9.636], [-4.096, 6.883, 9.689], [1.072, 1.573, 9.689], [1.072, 6.883, 9.689], [-5.107, 8.246, 11.189], [0.062, 2.936, 11.189], [-5.107, 2.936, 11.189], [-2.66, 5.581, 11.145], [-7.829, 5.581, 11.145], [2.508, 5.581, 11.145], [-2.142, 7.848, 11.182], [-7.311, 7.848, 11.182], [-2.142, 2.537, 11.182], [-5.605, 5.204, 11.152], [4.732, 5.204, 11.152], [-0.437, 5.204, 11.152], [-4.102, 6.868, 12.687], [1.067, 1.557, 12.687], [1.067, 6.868, 12.687], [-3.651, 9.523, 12.687], [1.517, 4.212, 12.687], [-3.651, 4.212, 12.687], [-5.168, 5.31, 13.01], [0.0, 0.0, 13.01], [0.0, 5.31, 13.01], [-2.584, 7.966, 13.01], [2.584, 2.655, 13.01], [-2.584, 2.655, 13.01], [-1.516, 6.409, 13.33], [-6.683, 6.41, 13.328], [-1.514, 1.101, 13.334], [-6.233, 3.755, 13.329], [-6.233, 9.069, 13.334], [-1.067, 3.756, 13.332], [-7.683, 5.036, 14.841], [2.648, 5.042, 14.852], [-2.52, 5.034, 14.846], [-0.062, 7.686, 14.844], [-5.231, 7.687, 14.846], [-0.058, 2.388, 14.845], [-4.718, 5.424, 14.847], [-9.883, 5.437, 14.85], [0.448, 5.423, 14.851], [-3.024, 8.09, 14.868], [2.153, 2.782, 14.872], [-3.022, 2.771, 14.877], [-6.222, 3.77, 16.331], [-6.213, 9.095, 16.352], [-1.056, 3.765, 16.344], [-1.507, 6.408, 16.307], [-6.675, 6.408, 16.306], [-1.502, 1.097, 16.336], [-2.537, 7.972, 16.714], [2.634, 2.669, 16.724], [-2.548, 2.669, 16.735], [-5.195, 5.308, 16.668], [-5.175, 10.631, 16.662], [-0.029, 5.306, 16.678], [-3.654, 9.557, 17.079], [1.506, 4.235, 17.073], [-3.668, 4.234, 17.086], [-4.118, 6.866, 17.043], [1.066, 1.554, 17.062], [1.051, 6.852, 17.073], [-5.057, 8.273, 18.529], [0.086, 2.918, 18.548], [-5.088, 2.928, 18.557], [-2.764, 5.684, 18.604], [-7.889, 5.688, 18.594], [2.463, 5.672, 18.587], [-2.05, 7.797, 18.485], [-7.183, 7.785, 18.486], [-2.069, 2.487, 18.515], [-5.735, 5.18, 18.559], [4.654, 5.23, 18.602], [-0.611, 5.183, 18.561], [-4.224, 6.888, 20.01], [1.009, 1.594, 20.197], [0.817, 6.898, 20.219], [-8.965, 4.287, 20.21], [1.333, 4.27, 19.961], [-3.902, 4.26, 20.197], [-5.223, 5.461, 20.253], [-0.004, 0.152, 20.291], [-0.048, 5.366, 20.237], [-1.454, 6.763, 22.191], [0.362, 8.43, 21.754], [-2.15, 9.166, 21.59], [-4.398, 9.681, 22.234], [-6.766, 10.664, 22.137], [-9.19, 11.486, 22.228], [2.03, 10.186, 22.017], [-0.739, 10.869, 22.413], [-2.862, 11.785, 21.978], [-5.136, 12.572, 22.091], [-7.437, 13.101, 22.14], [-3.903, 7.227, 21.935], [-1.124, 13.458, 22.246], [-3.402, 14.419, 21.783], [-5.968, 15.025, 22.253], [0.035, 7.082, 24.049], [1.781, 8.839, 23.967], [-0.619, 9.386, 24.088], [-2.957, 10.31, 23.985], [-5.374, 11.012, 24.024], [-7.81, 11.716, 24.099], [3.452, 10.671, 24.143], [1.061, 11.312, 24.006], [-1.338, 12.118, 24.173], [-3.691, 12.814, 23.993], [-6.111, 13.476, 24.101], [-2.486, 7.852, 23.924], [-4.78, 8.507, 24.134], [-7.199, 9.287, 24.051], [-4.378, 15.234, 24.005], [-1.388, 6.767, 26.066], [0.335, 8.537, 26.066], [-2.077, 9.245, 26.066], [-4.489, 9.953, 26.066], [-6.901, 10.661, 26.066], [-9.313, 11.369, 26.066], [2.058, 10.307, 26.066], [-0.354, 11.015, 26.066], [-2.766, 11.723, 26.066], [-5.178, 12.431, 26.066], [-7.59, 13.139, 26.066], [-3.8, 7.475, 26.066], [-1.044, 13.493, 26.066], [-3.456, 14.201, 26.066], [-5.868, 14.91, 26.066], [-0.01, 7.121, 28.07], [1.713, 8.891, 28.07], [-0.699, 9.599, 28.07], [-3.111, 10.307, 28.07], [-5.523, 11.015, 28.07], [-7.935, 11.723, 28.07], [3.436, 10.661, 28.07], [1.024, 11.369, 28.07], [-1.388, 12.077, 28.07], [-3.8, 12.785, 28.07], [-6.212, 13.493, 28.07], [-2.422, 7.829, 28.07], [-4.834, 8.537, 28.07], [-7.246, 9.245, 28.07], [-4.489, 15.264, 28.07]]}, "notes_on_the_results": {"warnings": ["The film wasn't laid on the reconstruction whose surface energy is given, but on a costlier one. On the lower one its height, its structure and any barrier could differ a good deal."], "why_null": "Values of work_of_adhesion_J_per_m2, work_to_part_J_per_m2, work_to_part_before_sides_relax_J_per_m2, work_to_part_by_PET_MAD_J_per_m2, given_back_as_sides_relax_J_per_m2, contact_angle_degrees, electron_barrier_with_HSE06_edges_eV and barrier_range_over_the_middle_atoms_eV that aren't known to be sound are left out."}, "run_times": ["search of a film's placings with PET-MAD (180 atoms): 284 s on 16 vCPUs (AMD EPYC).", "r²SCAN+rVV10 relaxation of a slab (180 atoms): 5,077 s on 60 vCPUs (Intel Xeon).", "r²SCAN+rVV10 relaxation of a slab, 5 runs (60 to 120 atoms): 101 to 4,888 s each on 16 vCPUs (AMD EPYC, Intel Xeon).", "r²SCAN+rVV10 levels of a slab (180 atoms): 262 s on 60 vCPUs (Intel Xeon)."]}